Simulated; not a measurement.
{"formula": "WP2", "space_group": "C2/m", "property": "optical response and colour of a metal", "method": {"name": "r²SCAN", "program": "dft", "known_error": "In our tests on 21 metals, its reflectance near 633 nm missed the measured one by 4 percentage points in the median, but by 19 to 28 in copper, TiN and AuAl₂, and in an earlier test by 38 in VN."}, "notes": ["The spectrum is that of independent particles, without local fields or spin–orbit coupling. The free electrons' damping isn't calculated, but taken as 0.1 eV. The transitions between bands are smeared by 0.1 eV, and their lifetimes, which would smooth peaks and dips, are left out.", "A reflectance is a flat surface's at normal incidence, and the colour is that of its mirror reflection in daylight. They and ε are means over polarisations. The film is free-standing and has that mean ε, and the sunlight is AM1.5G. The sphere is far smaller than the wavelength, and a value for a range is a mean over photon energy. The dip is the lowest clear local minimum from 390 to 750 nm, and its place is only rough.", "The lowest plasmon is taken as the first energy at which ε₁ rises through zero with an ε₂ under 2, or under 5 if that zero is sharp.", "The remaining notes are on the crystal's structure and ground state.", "A real form can lie above another if it is made at high pressure or temperature. DFT can also misrank two forms, as r²SCAN puts rutile above anatase, and hcp Co above bcc."], "structure": {"cell": {"a": 8.483, "b": 3.19, "c": 7.476, "beta": 119.28}, "sites": [["W", "4i", 0.158, 0, 0.2067], ["P", "4i", 0.1385, 0, 0.5252], ["P", "4i", 0.4, 0, 0.0991]], "relaxed_in": "r²SCAN", "starting_structure": "a measured one from the Crystallography Open Database"}, "values": {"unscreened_plasma_energy_of_free_electrons_eV": 2.9, "least_unscreened_plasma_energy_over_polarisations_eV": 2.12, "polarisation_of_plasmon_and_onset": "in the direction in which the crystal conducts best", "lowest_plasmon_eV": null, "interband_onset_eV": null, "reflectance_percent": {"450 nm": 44, "550 nm": 45, "633 nm": 42, "650 nm": 41}, "permittivity_at_633_nm": {"ε1": 18, "ε2": 11}, "dip_in_reflectance": {"wavelength_nm": 710, "reflectance_percent": 40}, "interband_ε2": {"0.5 eV": 20, "0.75 eV": 27, "1 eV": 17, "1.25 eV": 12, "1.5 eV": 10, "2 eV": 12, "3 eV": 13, "5 eV": 21}, "colour_CIELAB": {"L*": 73, "a*": -3, "b*": 0, "C*": 3}, "sunlight_absorbed_by_an_opaque_piece_percent": 55, "daylight_through_a_10_nm_film_percent": 26, "width_of_hyperbolic_range_eV": 0.0, "absorption_of_a_small_sphere_in_water_um2_per_um3": {"400 to 700 nm": 6.9, "700 to 1350 nm": 4.6}, "mean_interband_ε2_from_800_to_2500_nm": 17}, "ground_state": {"method": "r²SCAN", "program": "dft", "energy_above_hull_meV_per_atom": 36, "magnetic_order": "none"}, "notes_on_the_results": {"notes": ["The free electrons' plasma energy is 2.90 eV (4.0 at 18° from c, 2.1 along b and 2.1 at 11° from a). The plasmon is given for light polarised in the direction in which the crystal conducts best. That polarisation's ε₁ first rises through zero at 1.37 eV, but with an ε₂ of 13 that is too damped to count as a plasmon. That polarisation has no plasmon up to 22 eV.", "Up to 8 eV, the mean ε₂ of the transitions between bands has local peaks of 28 at 0.8 eV, 16 at 2.6 eV and 21 at 4.8 eV. For light polarised in the direction in which the crystal conducts best, the ε₂ of the transitions between bands is already over 1 at 0.3 eV, the lowest energy that is looked at, so no onset is given.", "At 633 nm, by axis, ε is 12 + 6.9i at 42° from c, 19 + 10i along b and 22 + 17i at 13° from a. Depending on the polarisation, the reflectance runs from 34 to 49%, a contrast of 14 points by the unrounded values.", "Between 0.5 and 5 eV, a small sphere of it in water absorbs with its most prominent peak at 1.60 eV, where its cross-section for each volume is 6.1 μm² per μm³ and ε is 2.4 + 10i for the polarisation that absorbs most. By 5 eV that cross-section has risen further, to 23. The sphere's plasmon needs ε₁ near −3.5 and a small ε₂.", "From 0.33 eV to 1.48 eV, ε₁ is negative for one polarisation and positive for another, and that is the widest of several such stretches. But to count as hyperbolic it has to be larger in size than ε₂ in both, and no such range is 0.05 eV wide. Within that stretch it comes nearest at 0.42 eV, where ε is −48 + 56i at 6° from c and 16 + 20i nearly perpendicular to the bc plane.", "The remaining notes are on the crystal's structure and ground state.", "The crystal lies 36 meV per atom above another structure of this formula, one from our own calculations in space group P-6m2."]}, "run_times": {"this_property": ["r²SCAN single point with independent-particle optics (6 atoms, 756 k-points, 38 empty bands): 7.5 min on 4 vCPUs (AMD EPYC)."]}}